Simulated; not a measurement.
{"formula": "TiCoSi", "space_group": "P2_1/m", "property": "orbital make-up of the electronic states", "method": {"name": "r²SCAN, with Löwdin's projections of the states", "program": "our DFT code", "known_error": "In our tests on 61 crystals, our DFT code and VASP agreed within 0.05 eV on a centre and 1 point on a share nine times in ten, but another choice of orbitals often changes a share by 10 to 60% of itself, and typically moves a centre by 0.1 eV, or by 0.3 for an early metal's d and 0.7 for a metal's p."}, "notes": ["Our DFT code projects the states on free atoms' orbitals, made orthogonal by Löwdin's method, and our own script averages over energy, so counts and shares are approximate.", "A shell's centre is the mean energy of the middle 80% of its filled states, over all its element's atoms, and its marks are the means around their 10% and 90% points. Its count includes its share of the bonds, so a formally empty shell has one too.", "Energies are from the Fermi level, and states are counted down to −12 eV, or −17 for Ti 3d and Si 3p. A shell may have gaps between its marks, so its centre is a mean and needn't be a level. Weight in a distant band can pull a mark far out, and the centre too.", "Densities of states are of both spins, and are converged to about 5%, except beside narrow peaks and in dips. Those at the Fermi level are averaged over about 0.1 eV, so beside a steep edge they take in its tail.", "The rest of the states lies in shells that aren't named, such as most elements' outer s, or in no orbital, as between the atoms. Most metals' empty p shells aren't projected on, so their neighbours' counts and shares take in part of that weight.", "The remaining notes are on the crystal's structure and ground state.", "r²SCAN puts the magnetic metals Cr, Fe and Co too low in energy beside many of their compounds, so one that has been made can seem unstable, most of all where that element is among its competing phases.", "r²SCAN can give a metal moments that are too large, or that the real one lacks, and can choose the wrong order."], "caution": "The crystal's structure or ground state is in some doubt; see the notes after the results.", "structure": {"cell": {"a": 6.031, "b": 3.723, "c": 10.317, "beta": 90.84}, "sites": [["Ti", "2e", -0.0028, 0.25, 0.3034], ["Ti", "2e", 0.5035, 0.25, 0.3627], ["Ti", "2e", 0.6732, 0.25, 0.0718], ["Co", "2e", 0.019, 0.25, 0.9107], ["Co", "2e", 0.1518, 0.25, 0.5408], ["Co", "2e", 0.6521, 0.25, 0.7898], ["Si", "2e", 0.228, 0.25, 0.0977], ["Si", "2e", 0.2797, 0.25, 0.7533], ["Si", "2e", 0.7748, 0.25, 0.5734]], "relaxed_in": "r²SCAN", "starting_structure": "a calculated one from the Alexandria database"}, "values": {"filled_shells": {"Ti 3d": {"electrons_per_atom": 3.0, "centre_eV": -2.12, "lower_mark_eV": -5.5, "upper_mark_eV": -0.5}, "Co 3d": {"electrons_per_atom": 8.0, "centre_eV": -2.15, "lower_mark_eV": -4.0, "upper_mark_eV": -0.8}, "Si 3p": {"electrons_per_atom": 3.2, "centre_eV": -3.67, "lower_mark_eV": -5.8, "upper_mark_eV": -1.3}}, "states_at_the_fermi_level_per_eV_per_atom": 0.4, "mean_states_per_eV_per_atom_in_ranges_from_the_fermi_level": {"−1.5 to 0 eV": 0.95, "−0.3 to 0 eV": 0.48, "0 to 0.3 eV": 0.64, "0 to 1.5 eV": 0.77}, "shares_at_the_fermi_level_percent": {"Co 3d": 43, "Ti 3d": 42, "Si 3p": 9, "the rest": 6}, "states_at_the_fermi_level_per_eV_per_atom_of_its_element": {"Ti 3d": 0.5, "Co 3d": 0.51, "Si 3p": 0.11}}, "ground_state": {"method": "r²SCAN", "program": "our DFT code", "energy_above_hull_meV_per_atom": 18, "magnetic_order": "ferrimagnetic", "kind_of_order_is_decided_in_this_method": false}, "notes_on_the_results": {"notes": ["Within 1.5 eV of the Fermi level the density of states, per eV and atom and averaged over about 0.1 eV, is highest (1.60) at −1.45 eV. It stays above half of that from −2.68 to −0.73 eV, which reaches beyond those 1.5 eV. Within 1.5 eV of the Fermi level it is lowest (0.39) at −0.05 eV.", "The remaining notes are on the crystal's structure and ground state.", "The crystal lies 18 meV per atom above another structure of this formula, one from the Materials Project in space group Pnma.", "The magnetic order is undecided, since the lowest states are too close to rank with confidence."]}, "run_times": {"this_property": ["Our DFT code, r²SCAN single point with density of states (18 atoms, 240 k-points, 1,386-point k-mesh for the density of states, spin-polarised): 5.4 min on 16 vCPUs (Intel Xeon)."]}}